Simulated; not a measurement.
{"property": "XPS core-level shifts at a defect", "host": "germanium", "formula": "Ge", "space_group": "Fd-3m", "defect": "an interstitial Cu", "symbol": "Cu_i(+1)", "charge": 1, "series": ["Core-level shifts of the host's atoms around an interstitial guest in germanium"], "method": "Every value is calculated by DFT, and not measured, in the plane-wave PAW program VASP 6.6.1. The cell has 216 sites, on the measured lattice (at 298 K, doi:10.1107/S0021889875010965), with one mean-value k-point, a cutoff of 410 eV, a finer grid for the density than usual and the PAW files Cu and Ge_GW. The Ge that gets a hole has Ge_d_GW instead, whose d shell is in the valence, both with the hole and without, but not in the relaxation or the table of atoms. The start is the lowest state of this charge in an earlier search of many sites, shapes and spins, in r²SCAN and HSE06. Its relaxation is in the meta-GGA r²SCAN, as a closed shell. That state's bonds, charges and core levels are used to choose at most three atoms, within 5.5 Å of the defect. On that structure, r²SCAN, the screened hybrid HSE06 and the GGA PBEsol give each one's binding energy as the difference of two total energies (ΔSCF), without and with a whole core hole. Its electron leaves the cell, the valence electrons relax, and the atoms and the other core electrons are held. The hole has no spin, and there is no spin–orbit coupling. Such an energy holds a constant of the PAW file, so only its shift is given, from a reference in the same supercell. Our own code aligns each cell with the perfect one by its far atoms' core levels, and takes out the potential of a charged defect's images, as Kumagai and Oba's point charges (Phys. Rev. B 89, 195205) in the crystal's calculated static permittivity. Bader charges are from critic2, with the smooth valence density summed in the whole density's basins, so they can differ from all-electron ones. The warm-ups start from neutral atoms' density, which in a charged cell draws a harmless warning from VASP's mixer (BRMIX).", "definitions": "A positive shift is to a higher binding energy. It's that between two peaks of one sample, with one Fermi level, in the limit of few defects. A defect that moves the Fermi level also moves all the peaks together, which isn't counted. A charged defect's own potential is counted, with no screening by free carriers or by a nearby defect of the other sign. The initial-state part is from the Kohn–Sham core level in the ground state, and the screening part is the rest, which is negative where the electrons screen the hole better than at the reference. The final state is the one that an SCF with a closed shell reached, and there are no satellites, widths or intensities. Few atoms lie beside a dilute defect, so a shift doesn't show that its peak could be seen. A small v is a vacancy.", "lab_check": "This method missed its lab check, whose mark was a mean miss of 25%. On 36 shifts of a host's atom with one or two known bonds changed, r²SCAN's mean miss was 0.63 eV, or 56% of the measured shifts' mean size (59% in HSE06 and 52% in PBEsol). Of the 34 that were measured at 0.3 eV or more, it gave 33 the right sign and 1 almost no shift, but it gave the smaller shift of Si–H in silicon the wrong sign. All are lines of O, C, Si, Ge or As, so no metal's line was checked, and none was measured at a lone defect in a bulk crystal. They are of the same bond at a surface, at an interface or in a film, where its strain, screening and charge differ. Our shift was too large in 13 of the 14 where our defect was charged (mostly O–H), and too small in 15 of the 22 where it was neutral. On 6 shifts between two forms of a guest, mostly in heavily doped or implanted samples, r²SCAN's mean miss was 2.55 eV (89%), with every sign right. Most of that miss is from two shifts in SiO₂ between forms of opposite charge, which it made about 2.5 times too large.", "known_error": "In our tests in r²SCAN, a cell about twice as large moved 35 shifts at 16 charged defects by a mean 0.02 eV (1.5% of their mean size) and at most 0.08, and 12 shifts at 6 neutral ones by a mean 0.04 eV (6%) and at most 0.15, at a deep defect in silicon. A cutoff of 600 eV with harder PAW files for the light elements moved 20 shifts by a mean 0.01 eV (0.7%). Like atoms' core levels in the perfect cells differ by up to 0.04 eV, and mostly by under 0.01, so a shift of under 0.1 eV means little. Searching 47 defects again, with three times the random moves, found a state that was over 0.1 eV lower at 5 of their 154 stable charges (3%), all in oxides.", "notes": ["Cu's own line isn't given, as this defect is the reference for Cu's other forms in this crystal.", "With one k-point, atoms that should be alike beside a deep defect in silicon can differ in their places and shifts, and the most shifted of them is the one given. This host's narrow gap probably gives it the same error."], "lines": [{"line": "Ge 2p", "atom": "Ge5", "which": "the Ge whose bonds the defect changes most, or one of several such, which is on or near a site of its own, 2.5 Å from the nearest part of the defect", "neighbours_in_r²SCAN": "4 Ge at 2.45 to 2.49 Å and 1 Cu at 2.53 Å", "Bader_charge_in_r²SCAN_e": -0.07, "against": "the line of Ge in the perfect crystal", "shift_eV": {"r²SCAN": 0.32, "HSE06": 0.32, "PBEsol": 0.29}, "agreement_between_methods": "The three methods agree on the sign. They span 0.03 eV, or 10% of their mean size.", "parts_in_r²SCAN_eV": {"initial_state": 0.35, "screening": -0.03}, "alignment_and_images_included_in_r²SCAN_eV": 0.18, "reference_sites_in_r²SCAN": [{"neighbours": "4 Ge at 2.45 Å", "Bader_charge_e": 0.0}]}], "structure_in_r²SCAN": {"shape": "One Cu lies between the sites, with 10 Ge at 2.51 to 2.87 Å.", "largest_force_eV_per_Å": 0.03, "triplet_above_the_closed_shell_at_this_structure_and_k_point_eV": 0.64, "nearest_and_most_shifted_atoms": {"columns": "atom, x, y and z (Å from the defect's middle), Bader charge (e), and initial-state shift (eV; Ge 2p) from its own site in the perfect crystal, or for one of the defect's own atoms from its reference. The initial-state shifts of Ge are rough here, with the d shell frozen, which has moved them by up to 0.6 eV, or more than their size", "rows": ["Cu1 0.000 0.000 0.000 +0.27 –", "Ge2 1.444 1.456 -1.456 -0.07 +0.33", "Ge3 1.439 -1.461 1.465 -0.07 +0.34", "Ge4 -1.470 -1.459 -1.445 -0.07 +0.33", "Ge5 -1.472 1.449 1.461 -0.07 +0.34", "Ge6 2.838 -0.003 0.005 -0.03 +0.32", "Ge7 -0.014 -0.003 -2.849 -0.03 +0.32", "Ge8 -0.013 2.850 0.003 -0.03 +0.32", "Ge9 -0.015 -2.859 0.008 -0.03 +0.31", "Ge10 -0.016 -0.004 2.860 -0.03 +0.31", "Ge11 -2.870 -0.004 0.007 -0.02 +0.31", "Ge12 4.233 -1.430 -1.420 +0.01 +0.19", "Ge13 4.232 1.422 1.431 +0.01 +0.19", "Ge14 1.410 -1.430 -4.243 +0.01 +0.19", "Ge15 1.409 4.245 1.432 +0.01 +0.19", "Ge16 1.409 -4.254 -1.420 +0.01 +0.19"]}, "primitive_cell_Å": ["0.0000 2.8289 -2.8289", "-2.8285 -2.8288 0.0000", "0.0000 2.8289 2.8289"], "supercell_matrix": [[3, 6, 3], [3, 0, 3], [3, 0, -3]], "nearest_image_Å": 17}, "run_times": ["r²SCAN relaxation in VASP, with core levels and a triplet's single point (217 atoms): 2,678 s on 16 vCPUs (AMD EPYC).", "r²SCAN relaxation of the perfect cell in VASP, with core levels (216 atoms): 403 s on 16 vCPUs (AMD EPYC).", "r²SCAN single point in VASP, and its Bader charges in critic2, 2 runs (216 to 217 atoms): 897 to 1,190 s each on 16 vCPUs (AMD EPYC).", "r²SCAN single points without a core hole and with each, in VASP, from a semilocal warm-up, 2 runs (216 to 217 atoms): 1,184 to 3,929 s each on 16 vCPUs (AMD EPYC).", "HSE06 single point without a core hole, in VASP, from a semilocal warm-up, 3 runs (216 to 217 atoms): 1,335 to 4,329 s each on 16 vCPUs (AMD EPYC, Intel Xeon).", "HSE06 single point with a core hole, in VASP, from a semilocal warm-up, 2 runs (216 to 217 atoms): 1,995 to 3,128 s each on 16 vCPUs (AMD EPYC).", "PBEsol single points without a core hole and with each, in VASP, from a semilocal warm-up, 2 runs (216 to 217 atoms): 379 to 1,194 s each on 16 vCPUs (AMD EPYC).", "PBEsol single point without a core hole, in VASP, from a semilocal warm-up (216 atoms): 180 s on 16 vCPUs (AMD EPYC)."]}